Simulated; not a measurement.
{"formula": "Ca4PdN2", "space_group": "Cmcm", "property": "self-trapping of a carrier as a small polaron", "of": {"carrier": "hole"}, "method": {"name": "r²SCAN supercell at one k-point, searched from several distortions in PBEsol, with the carrier's self-interaction avoided by taking its energy from an orbital of the distorted, neutral cell and its forces from a run with a twentieth of it", "program": "VASP 6.6.1, with our DFT code for the permittivities", "known_error": "In 34 cases in oxides and halides, of which only three were free holes, it agreed with measurement on whether a carrier traps itself."}, "notes": ["A starting distortion around a single atom was calculated for Pd, N and Ca. Much of the valence-band top lies on Pd.", "Only a few of the crystal's bonds and sites were distorted, so a trap elsewhere isn't ruled out."], "values": {"trapping_energy_eV": 0.0}, "structure": {"cell": {"a": 3.675, "b": 12.082, "c": 12.311}, "sites": [["Ca", "4a", 0, 0, 0], ["Ca", "4c", 0, 0.4398, 0.25], ["Ca", "8f", 0, 0.2617, 0.5999], ["Pd", "4c", 0, 0.1223, 0.25], ["N", "8f", 0, 0.3637, 0.0697]], "relaxed_in": "r²SCAN", "starting_structure": "a calculated one from the Alexandria database"}, "ground_state": {"method": "r²SCAN", "program": "our DFT code", "energy_above_hull_meV_per_atom": 66, "magnetic_order": "none"}, "notes_on_the_results": {"notes": ["The supercell has 70 atoms, and its images lie 11.0 Å apart. In that cell, at one mean-value k-point, away from Γ, VASP relaxed three starting distortions with PBEsol, in which none bound the hole, and then the likeliest of them with r²SCAN. In r²SCAN, at that k-point, the undistorted cell's highest filled orbital is 74% on Pd, 18% on Ca and 8% on N, counting only what lies within spheres about the atoms.", "No self-trapped hole was found. From the likeliest starting structure it spread too far to count as localised in both functionals, even when the forces that it exerts on the atoms were artificially increased. So the trapping energy is given as 0. A large polaron, wider than the cell, isn't ruled out.", "The remaining notes are on the crystal's structure and ground state.", "At its size, the gap in r²SCAN is typically 20 to 40% too narrow, by our tests, and can be under half the real one."]}, "run_times": {"this_property": ["Our DFT code, r²SCAN single point (14 atoms, 40 k-points): 12 s on 4 vCPUs (Intel Xeon).", "Our DFT code, r²SCAN DFPT Γ-point phonons, permittivity and Born charges with their ground state (14 atoms, 80 k-points, 270-point k-mesh for the density and further k-points of its own for the field's response): 3.0 min on 16 vCPUs (Intel Xeon)."]}}